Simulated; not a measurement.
{"formula": "Ta2VCr3", "space_group": "R-3m", "property": "optical response and colour of a metal", "method": {"name": "r²SCAN", "program": "dft", "known_error": "In our tests on 21 metals, its reflectance near 633 nm missed the measured one by 4 percentage points in the median, but by 19 to 28 in copper, TiN and AuAl₂, and in an earlier test by 38 in VN."}, "notes": ["The spectrum is that of independent particles, without local fields or spin–orbit coupling. The free electrons' damping isn't calculated, but taken as 0.1 eV. The transitions between bands are smeared by 0.1 eV, and their lifetimes, which would smooth peaks and dips, are left out.", "A reflectance is a flat surface's at normal incidence, and the colour is that of its mirror reflection in daylight. They and ε are means over polarisations. The film is free-standing and has that mean ε, and the sunlight is AM1.5G. The sphere is far smaller than the wavelength, and a value for a range is a mean over photon energy.", "The lowest plasmon is taken as the first energy at which ε₁ rises through zero with an ε₂ under 2, or under 5 if that zero is sharp. The strongest peak of energy loss can lie far higher. Over 8 eV ε₁ often grazes zero, so the plasmon can be many eV wide, and another zero could have counted. Its energy hasn't been tested against measurement.", "The remaining notes are on the crystal's structure and ground state.", "r²SCAN puts the magnetic metals Cr, Fe and Co too low in energy beside many of their compounds, so one that has been made can seem unstable, most of all where that element is among its competing phases."], "structure": {"cell": {"a": 4.89, "c": 12.13}, "sites": [["Ta", "6c", 0, 0, 0.376], ["V", "3a", 0, 0, 0], ["Cr", "9d", 0.5, 0, 0.5]], "relaxed_in": "r²SCAN", "starting_structure": "a calculated one from the Alexandria database"}, "values": {"unscreened_plasma_energy_of_free_electrons_eV": 4.47, "least_unscreened_plasma_energy_over_polarisations_eV": 4.33, "polarisation_of_plasmon_and_onset": "none, as they are those of the mean ε", "lowest_plasmon_eV": 11.4, "interband_onset_eV": null, "reflectance_percent": {"450 nm": 65, "550 nm": 64, "633 nm": 64, "650 nm": 64}, "permittivity_at_633_nm": {"ε1": 12, "ε2": 47}, "interband_ε2": {"0.5 eV": 19, "0.75 eV": 21, "1 eV": 24, "1.25 eV": 31, "1.5 eV": 35, "2 eV": 46, "3 eV": 20, "5 eV": 12}, "colour_CIELAB": {"L*": 84, "a*": -2, "b*": 0, "C*": 2}, "sunlight_absorbed_by_an_opaque_piece_percent": 39, "daylight_through_a_10_nm_film_percent": 8, "width_of_hyperbolic_range_eV": 0.0, "absorption_of_a_small_sphere_in_water_um2_per_um3": {"400 to 700 nm": 8.0, "700 to 1350 nm": 2.4}, "mean_interband_ε2_from_800_to_2500_nm": 26}, "ground_state": {"method": "r²SCAN", "program": "dft", "energy_above_hull_meV_per_atom": 21, "magnetic_order": "none"}, "notes_on_the_results": {"notes": ["The free electrons' plasma energy is 4.47 eV (4.5 across c and 4.3 along c). The mean ε₁ first rises through zero at 0.67 eV, but with an ε₂ of 27 that is too damped to count as a plasmon. The lowest zero that is sharp, or has little loss, is the plasmon at 11.40 eV.", "Up to 8 eV, the mean ε₂ of the transitions between bands has a local peak of 48 at 1.9 eV. It is already over 1 at 0.3 eV, the lowest energy that is looked at, so no onset is given. A clear window, in which it stays under 1 just above the plasmon, is looked for only where the plasmon lies under 5 eV.", "At 633 nm, depending on the polarisation, it reflects 64% across c and 62% along c, a contrast of 2 points.", "The absorption of a small sphere of it in water has no strong, clear peak between 0.5 and 5 eV, but rises to 43 μm² per μm³ by 5 eV. The sphere's plasmon needs ε₁ near −3.5 and a small ε₂.", "From 3.68 eV to 3.83 eV, ε₁ is negative for one polarisation and positive for another. But to count as hyperbolic it has to be larger in size than ε₂ in both, and no such range is 0.05 eV wide. Within that stretch it comes nearest at 3.76 eV, where ε is −2.6 + 18i across c and 0.92 + 19i along c."]}, "run_times": {"this_property": ["r²SCAN single point with independent-particle optics (6 atoms, 9×9×9 k-mesh, 99 bands, k·p interpolation between the k-points): 56 s on 4 vCPUs (AMD EPYC)."]}}